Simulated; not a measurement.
{"formula": "CdZnSi2As4", "space_group": "I-4", "property": "large polarons", "method": {"name": "r²SCAN, by Fröhlich's model and Feynman's solution of it, from the band masses, the Born charges and the vibrations at Γ", "program": "dft", "known_error": "In our tests on six simple semiconductors and halides, the electrons' coupling lay within 20% of the value that follows from measurements in five (listed by Devreese, arXiv:cond-mat/0004497) and was half of it in CuCl (whose measured phonon we took from memory), and holes, edges of d or f bands and compounds of Pb, Bi or Po weren't tested."}, "notes": ["Spin–orbit coupling is left out. Where an edge is made of the levels of As, other than s levels, it can change that carrier's mass severalfold, and the other values change with the mass.", "Masses are in electron masses, at the polar phonons' energy from each band edge, and α is the Fröhlich coupling. The model leaves out short-range forces, which can trap a carrier whatever its α.", "Here k is in the reciprocal vectors of the cell that is given.", "The remaining notes are on the crystal's structure and ground state.", "The gap in r²SCAN is typically 20 to 30% too narrow, by our tests."], "caution": "Some of these results are doubtful; see the notes after them.", "structure": {"cell": {"a": 5.754, "c": 10.965}, "sites": [["Cd", "2a", 0, 0, 0], ["Zn", "2c", 0, 0.5, 0.25], ["Si", "2b", 0, 0, 0.5], ["Si", "2d", 0, 0.5, 0.75], ["As", "8g", 0.2232, 0.2391, 0.63]], "relaxed_in": "r²SCAN", "starting_structure": "a calculated one from the Open Quantum Materials Database"}, "values": {"electron_frohlich_coupling": 0.09, "electron_polaron_binding_meV": 2.9, "electron_polaron_mass_m_e": 0.1, "hole_frohlich_coupling": 0.167, "hole_polaron_binding_meV": 5.3, "hole_polaron_mass_m_e": 0.35, "mean_longitudinal_polar_phonon_meV": 32}, "ground_state": {"method": "r²SCAN", "program": "dft", "energy_above_hull_meV_per_atom": 12, "magnetic_order": "none"}, "notes_on_the_results": {"notes": ["ε∞ is 11.29 and ε₀ is 13.3, and 1/ε∞ − 1/ε₀, as a mean over directions, is 0.0136. The longitudinal polar modes that screen most lie between 16 and 50 meV. One mean stands for them only roughly.", "Electrons, at Γ: the conductivity mass is 0.10, and α uses ⟨√m⟩² = 0.098. Summed over the polar modes, α is 0.09, and with a mean phonon of 32 meV the length √(ħ/2mω) is 35.1 Å. The polaron is bound by 2.9 meV, and its mass is 0.10. Another valley at the zone-boundary point k = (0.5, 0.5, 0), 0.13 eV further from the gap, is left out.", "Holes, at Γ: the conductivity mass is 0.34, and α uses ⟨√m⟩² = 0.32. Summed over the polar modes, α is 0.17, and with a mean phonon of 31 meV the length √(ħ/2mω) is 19.4 Å. The polaron is bound by 5.3 meV, and its mass is 0.35. With the band's anisotropy, the coupling adds to the polaron's mass, to first order, as α = 0.19 would in a round band. By direction and band, the masses run from about 0.088 to 0.50 or more, so one mass stands for them only roughly.", "Each band within 0.12 eV of an edge is calculated out to 0.4 Å⁻¹ from it, and interpolated smoothly between the calculated directions. The conductivity mass is from the carriers' mean squared speed in those bands, by Boltzmann's weights. Their kT is set to two fifths of the phonons' energy, so that a parabolic band's current would be carried at that energy.", "For the coupling and the range of masses, a band is taken as a parabola in each direction, which understates α and the polaron's mass where it flattens further out. Where it doesn't reach the phonons' energy, the parabola is fitted where it comes nearest to that, and is rough. In the coupling, a split-off band counts by its Boltzmann factor at 300 K, or is left out if it's over 0.04 eV away and flat in some direction. A polaron's mass is the conductivity mass times the factor that Feynman's whole solution gives for the ellipsoid that best fits its band.", "With so narrow a calculated gap, ε∞ and a light band's mass can be far off, and the polarons' values with them."]}, "run_times": {"this_property": ["r²SCAN DFPT Γ-point phonons, permittivity and Born charges with their ground state (8 atoms, 128 k-points, 9×9×9 k-mesh for the density and further k-points of its own for the field's response): 2.8 min on 16 vCPUs (Intel Xeon).", "r²SCAN single point with band energies, 6 runs (8 atoms, 4×4×4 k-mesh): from 9 s (bands at 14 k-points) to 26 s (bands at 169 k-points) on 4 vCPUs, summing to 78 s.", "Together these used 49 vCPU-minutes."]}}